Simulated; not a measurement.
{"formula": "Fr2AgGaF6", "space_group": "Fm-3m", "property": "refractive index and optical absorption", "method": {"name": "r²SCAN by independent particles, moved to HSE06's gap, without excitons, local fields, phonons or spin–orbit coupling", "program": "dft", "known_error": "In our tests on 54 crystals with direct gaps over 1.2 eV, it missed the refractive index measured below the gap by 3% on average, while Abbe numbers were about a quarter too high, and absorption near the edge was often only half the measured."}, "notes": ["The onsets rest on HSE06's gap, which is too narrow in such halides, and leave out excitons, which lower a real edge and so take back part of that error. In our tests on five, that gap lay from 1.5 eV under the measured edge of absorption to 0.3 above it.", "The remaining notes are on the crystal's structure and ground state.", "Nearly all the compounds of Fr from which the hull is built are copies of like elements' compounds, so a missing competing phase is likelier than usual.", "r²SCAN puts Cu's and Ag's filled d levels too high, so such a compound's gap is typically 1 to 2 eV too narrow, and can close."], "caution": "Some of these results are doubtful; see the notes after them.", "structure": {"cell": {"a": 8.903}, "sites": [["Fr", "8c", 0.25, 0.25, 0.25], ["Ag", "4a", 0, 0, 0], ["Ga", "4b", 0.5, 0.5, 0.5], ["F", "24e", 0.2848, 0, 0]], "relaxed_in": "r²SCAN", "starting_structure": "a guess, made by putting other elements into another crystal's structure, with its cell estimated from like compounds, by learned potentials and a fit to DFT's volumes"}, "values": {"refractive_index_at_long_wavelengths": 1.61, "electronic_permittivity": 2.59, "refractive_index_at_589_nm": 1.62, "abbe_number": 73, "onset_of_direct_absorption_at_1_per_μm_eV": 6.43, "onset_above_band_gap_eV": 1.64, "onset_of_direct_absorption_at_10_per_μm_eV": 7.71, "direct_absorption_at_589_nm_per_μm": 0, "efficiency_of_an_ideal_solar_cell_0.5_μm_thick_by_direct_absorption_percent": 0.0}, "ground_state": {"method": "r²SCAN", "program": "dft", "energy_above_hull_meV_per_atom": 0, "magnetic_order": "none"}, "notes_on_the_results": {"notes": ["Every transition is moved up by 1.45 eV, which makes the least direct gap 4.79 eV, as in HSE06. That is also its band gap.", "The transition across r²SCAN's least direct gap, at Γ, is forbidden or nearly so: its Kane energy 2|p|²/m is under 0.01 eV. The first transition at that point whose mean Kane energy is 1 eV or more lies 1.72 eV higher.", "Direct absorption that is under 1 per μm, but can still matter in a thick piece, begins at the least direct gap of 4.79 eV.", "Up to 12 eV, the mean ε₂, smoothed by 0.1 eV, has peaks of 1.7 at 8.7 eV and 2.2 at 10.4 eV.", "Spin–orbit coupling, which is left out, narrows the least direct gap by 0.06 eV, and may move the onsets by as much."]}, "run_times": {"this_property": ["HSE06 single point with band energies (10 atoms, 3×3×3 k-mesh, bands at 3 k-points): 12 s on 16 vCPUs (Intel Xeon).", "r²SCAN single point with independent-particle optics, 2 runs (10 atoms, 5×5×5 k-mesh): 16 s (1 k-point for the optics, 18 empty bands) and 2.0 min (36 empty bands, k·p interpolation between the k-points) on 4 vCPUs (Intel Xeon).", "Together these used 12 vCPU-minutes."]}}